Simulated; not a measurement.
{"formula": "UIrGa5", "space_group": "P4/mmm", "property": "surface energy and work function", "of": {"face": "(1 0 0)", "terminations": ["3 Ga, with UIrGa2 at 2.16 Å beneath it as cut", "UIrGa2, with 3 Ga at 2.16 Å beneath it as cut"]}, "method": {"name": "r²SCAN on a slab", "program": "dft", "known_error": "In our r²SCAN tests on four faces of Fe and Ni, work functions were 0.25 to 1.0 eV too low, and Fe's mean surface energy matched measurement; other magnets' are untested."}, "notes": ["The slab was started in the crystal's magnetic order, and no other was tried at the face.", "Its f electrons can settle in other orbitals than the crystal's, which isn't checked directly. In our tests that moved a metal's surface energy by about 0.1 J/m², and made an oxide's far too high.", "The surface stress is rough: in our test on one face of a metal, it went from 0.8 to 1.9 N/m with the mesh and the thickness.", "The moments are sizes, for each element's outermost atoms, however deep those lie. Each is within a sphere whose radius is about 0.4 of its atom's shortest bond, so a change in that bond at the face changes the value by that alone.", "The cut breaks 20.5 Ga–Ga (2.97 to 3.06 Å), 13.7 U–Ga (2.97 to 3.06 Å) and 6.8 Ir–Ga (2.54 Å) bonds per nm², for the two new faces together.", "The slab's two sides differ, so its energy and stress are their means, and any pair of numbers is in the order of the terminations.", "The slab is bare and stoichiometric. A learned potential (PET-OMat) chose its cut and starting positions, from which r²SCAN relaxed it, with its middle held. A reconstruction may have been missed, and no other thickness was tried.", "The values leave out spin–orbit coupling.", "The remaining notes are on the crystal's structure and ground state.", "A partly filled 5f shell has several states in r²SCAN, and a calculation can end in one that is up to 0.1 eV per atom above the lowest, with another gap and another ranking of the magnetic orders. In our tests, r²SCAN's volumes for metals with moments on uranium ran from 4% too small to 7% too large.", "DFT can miss strong correlation in the 5f bands of uranium, so the real states at the Fermi level may be quite different.", "r²SCAN can give a metal moments that are too large, or that the real one lacks, and can choose the wrong order."], "caution": "Some of these results are doubtful; see the notes after them.", "values": {"mean_surface_energy_J_per_m2": 1.43, "work_function_eV": [4.71, 4.07], "mean_tensile_surface_stress_averaged_over_directions_N_per_m": 1.2, "outer_atoms_move_out_from_slab_middle_A": [{"Ga": {"least": -0.1, "greatest": 0.08}}, {"Ir": -0.12, "Ga": 0.18, "U": -0.01}], "moment_within_spheres_of_topmost_atoms_μB": [{"U": 2.19}, {"U": 2.43}], "their_moment_within_spheres_in_the_crystal_μB": [{"U": 2.21}, {"U": 2.21}]}, "structure": {"cell": {"a": 4.323, "c": 6.767}, "sites": [["U", "1a", 0, 0, 0], ["Ir", "1b", 0, 0, 0.5], ["Ga", "1c", 0.5, 0.5, 0], ["Ga", "4i", 0, 0.5, 0.3015]], "relaxed_in": "r²SCAN", "starting_structure": "a measured one from the Crystallography Open Database", "slab": {"atoms": 42, "thickness_A": 13.0, "surface_cell": {"a": 8.03, "b": 8.03, "gamma": 114.8}}}, "ground_state": {"method": "r²SCAN", "program": "dft", "energy_above_hull_meV_per_atom": 0, "magnetic_order": "antiferromagnetic"}, "notes_on_the_results": {"notes": ["Those differ slightly, which adds to the error of any difference between the runs, and can by itself fail a check.", "The remaining notes are on the crystal's structure and ground state.", "The ground state's moments on uranium are the spins alone, without the orbital moments that spin–orbit coupling brings. The real moments on uranium, and their order, may be quite different, and in many such metals they vanish."]}, "run_times": {"this_property": ["The learned potential PET-OMat, first guess at the structure, which DFT may not use (14 atoms): 10 s on 4 vCPUs (AMD EPYC).", "The learned potential PET-OMat, screening and relaxations of candidate slabs, 3 runs (at most 96 atoms): from 40 s (1 face) to 3.3 min (12 faces) on 16 vCPUs (AMD EPYC), summing to 5.8 min.", "r²SCAN relaxation in a fixed cell, 3 runs (spin-polarised, cell with vacuum): from 50 s (28 atoms, 36 k-points, 5 steps) to 5.8 min (70 atoms, 12 k-points, 6 steps) on 16 vCPUs (AMD EPYC), summing to 9.9 min.", "r²SCAN single point, 2 runs (spin-polarised, cell with vacuum): 18 min (42 atoms, 49 k-points) and 68 min (70 atoms, 27 k-points) on 16 vCPUs (AMD EPYC).", "r²SCAN single point, 6 runs (spin-polarised): from 44 s (28 atoms, 81 k-points, cell with vacuum) to 7.6 min (14 atoms, 783 k-points) on 16 vCPUs (AMD EPYC), summing to 25 min.", "r²SCAN relaxation in a fixed cell (42 atoms, 25 k-points, spin-polarised, cell with vacuum, 4 steps): 22 min on 16 vCPUs (AMD EPYC).", "Together these used 40 vCPU-hours.", "These runs were for 4 cuts of its faces together."]}}